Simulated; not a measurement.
{"step": "CoCp(CO)2* → Co(cyclo[CCHCHCHCH])(CO)2* + H*", "abbreviations": {"Cp": "cyclopentadienyl, C5H5"}, "face": "CoSi₂(111)", "about": "Part of a network of reactions for the thermal atomic layer deposition of CoSi2 on itself. The slab was cut from the crystal at rev-vdW-DF2's lattice (a = 5.349 Å), and is 10.7 Å thick, with its lowest 50% of atoms held and Si outermost. In rev-vdW-DF2 it had the lowest surface energy of 18 endings of 9 low-index faces that aren't polar, each in its smallest cell, at chemical potentials midway between those of the film's equilibria with its two neighbouring solids. In rev-vdW-DF2's tests of this slab with Cl, CO and an adatom, a finer k-mesh than the energies' moved an energy of adsorption by up to 0.02 eV (1.6%), a wider cell (where the site was the same) by 0.01 eV (1.2%), and more held layers by 0.09 eV (7.5%), where the percentages are of those energies' mean size.", "method": "Plane-wave PAW DFT in our DFT code. rev-vdW-DF2 made the structures and vibrations, from starts that learned potentials proposed, and r²SCAN+rVV10, optB88-vdW and RPBE are single points on those structures. optB88-vdW is close kin to rev-vdW-DF2, so their agreement shows little, and RPBE has no dispersion, so it binds large fragments too weakly. A star marks what is adsorbed. Each fragment is alone in its cell on a clean face, where a film that grows is crowded and rough. Energies are electronic, with no zero-point energy unless they say so. The slab is Co48Si96, with its lowest 72 atoms held, in a cell of 1.49 nm² by 27.5 Å, with a dipole correction. Its k-mesh is 2×2 shifted for structures and 3×3 shifted for energies, which are extrapolated from a Gaussian smearing of 0.2 eV. Each energy had a search for lower electronic states. rev-vdW-DF2's also tested for a magnet, and the other methods have spin only where it found one. Wavenumbers are with the slab held still, so by the reduced mass the stretch of a bond to one of its atoms is too low, by up to about half where that atom is much the lighter. Reactants and products are each at their lowest found, and apart, from runs that aren't among those timed here. For a metal complex that any cycle doses, a whole silane, H2, O2, O3 and N2O, that is only among the forms in which it lands from the gas. Free molecules and solids were relaxed in rev-vdW-DF2 too, in cells and meshes of their own, and each method has one cutoff for them and the slab. Atoms count as bonded within 1.22 times the sum of their covalent radii plus 0.1 Å, and hollows of different stacking aren't told apart.", "search": "The learned potential PET-MAD began 18 scans and 40 guesses with the bonds half made, and refined the lowest, which it also tried at 24 other places. Another learned potential climbed from 32 copies of the lowest tops. DFT tried 2 of the lowest paths, and a lower one may exist. Moves between sites and conformers are taken to be faster than the step. One calculator jumped between all these structures, which is the likely cause of any warning on its trajectory's energy.", "known_errors": ["Against 15 barriers of small molecules on Ru, Rh, Ir and NiAl, derived from measurements (three are those of functionals that match molecular beams, one of them RPBE), the mean absolute error was 0.41 eV (46% of the mean size) in rev-vdW-DF2, 0.50 (55%) in r²SCAN+rVV10, 0.35 (39%) in optB88-vdW and 0.16 (18%) in RPBE. On average rev-vdW-DF2 put the 7 from the gas 0.56 eV (77%) too low, the 5 splittings on the surface 0.29 eV (31%) too low and the 3 recombinations 0.28 eV (22%) too high. In rev-vdW-DF2, 29 differences between them of over 0.2 eV (0.87 on average) were 58% off, and 86% had the right sign. So rev-vdW-DF2 missed our pass mark (0.2 eV and 25%, with differences under 50% off and 85% right in sign). RPBE met it. Trends between faces are barely tested. No measured case had a halogen, a precursor or a large ligand, or was on Mo or a silicide.", "In all 26 whole reactions that were checked against tabulated enthalpies (of metal halides, carbonyls and RuO₄), all four methods put the way from the gaseous precursor to the film too far uphill, by a mean 1.6 to 1.9 eV a molecule (47% to 57% of the mean size). Their spread doesn't show this error, and how it's shared among the steps is unknown.", "A random 162 steps were searched again on PET-MAD alone, about three times as hard and from another seed. In rev-vdW-DF2 its top was over 0.1 eV lower (about 14% of a typical barrier) in 24, and that much higher in 11. Only 10 of the lower ones were converged saddles that lead to the products, and those were at most 0.5 eV lower.", "As a test of the program alone, VASP made r²SCAN+rVV10 single points on the same structures for 1099 steps of smaller fragments without spin. Its barriers differed from our DFT code's by a mean 0.004 eV (0.6% of their mean size), and by at most 0.03."], "outcome": "The top is a saddle that was converged on DFT's forces, with a negative curvature along its mode. DFT relaxations from its two sides gave the structures before and after it. Those could stop at 0.05 eV/Å, so either may be a shelf and no true minimum.", "top_above_the_reactants_eV": {"rev-vdW-DF2": 0.79, "r²SCAN+rVV10": 0.64, "optB88-vdW": 0.96, "RPBE": 1.02, "range": "0.38 eV, 45% of their mean size (0.32 eV without RPBE)"}, "top_above_the_free_molecule_eV": {"rev-vdW-DF2": -0.53, "r²SCAN+rVV10": -0.98, "optB88-vdW": -0.36, "RPBE": 1.07, "range": "2.05 eV, 279% of their mean size (0.62 eV without RPBE)", "signs": "differ, but only by RPBE's"}, "reaction_energy_eV": {"rev-vdW-DF2": -0.03, "r²SCAN+rVV10": -0.16, "optB88-vdW": 0.01, "RPBE": 0.11, "range": "0.27 eV, of values near zero (0.17 eV without RPBE)", "signs": "differ, but only by RPBE's"}, "rates": {"about": "By transition-state theory, at kT/h over the highest in free energy of the top and the two sides, with no tunnelling, diffusion or count of equivalent paths. Where two fragments meet, a constant is per site, and is to be multiplied by both coverages. The adsorbate's atoms vibrate harmonically on a rigid slab, with imaginary modes and those under 50 cm⁻¹ raised to that, which understates the entropy of what is loosely bound.", "°C": [200, 300, 400], "forward": {"rev-vdW-DF2_zero_point_change_to_the_top_eV": -0.17, "rev-vdW-DF2_prefactor_over_the_top_at_300_°C_per_s": "1.8e+12", "log10_rate_constant_per_s": {"rev-vdW-DF2": [5.6, 6.8, 7.7], "r²SCAN+rVV10": [7.2, 8.1, 8.8], "optB88-vdW": [3.8, 5.3, 6.4], "RPBE": [3.1, 4.8, 5.9], "range": [4.1, 3.3, 2.9], "range_without_RPBE": [3.4, 2.8, 2.4]}}, "backward": {"rev-vdW-DF2_zero_point_change_to_the_top_eV": -0.03, "rev-vdW-DF2_prefactor_over_the_top_at_300_°C_per_s": "3.9e+12", "log10_rate_constant_per_s": {"rev-vdW-DF2": [4.2, 5.7, 6.7], "r²SCAN+rVV10": [4.3, 5.7, 6.8], "optB88-vdW": [2.7, 4.4, 5.7], "RPBE": [3.1, 4.8, 6.0], "range": [1.6, 1.3, 1.1], "range_without_RPBE": [1.6, 1.3, 1.1]}}, "from_the_gas": {"about": "Of an ideal gas that is trapped at every collision, and then either leaves or takes this step, on 15 sites a nm².", "collisions_per_site_and_s_at_10_Pa": [6000.0, 5500.0, 5000.0], "log10_chance_per_collision": {"rev-vdW-DF2": [-0.1, -0.6, -1.2], "r²SCAN+rVV10": [0.0, 0.0, 0.0], "optB88-vdW": [-1.3, -2.0, -2.5], "RPBE": [-16.5, -14.6, -13.3], "range": [16.5, 14.6, 13.3], "range_without_RPBE": [1.3, 2.0, 2.5]}}}, "in_rev-vdW-DF2": {"apart": {"CoCp(CO)2*": "Co to 1 Co and 1 Si; C to 1 Co", "Co(cyclo[CCHCHCHCH])(CO)2*": "Co to 1 Co and 1 Si; C to 1 Si (×2)", "H*": "H to 1 Co and 1 Si"}, "along_the_path": {"before": {"eV_against_the_top_on_the_structures_mesh": -0.83, "parting_C10–H11_Å": 1.09, "bonded": "Co to 1 Co and 1 Si; C to 1 Co"}, "top": {"eV_against_the_top_on_the_structures_mesh": 0.0, "parting_C10–H11_Å": 1.38, "bonded": "Co to 1 Co and 1 Si; C to 1 Co and 1 Si; H to 1 Co; C to 1 Co"}, "after": {"eV_against_the_top_on_the_structures_mesh": -0.27, "parting_C10–H11_Å": 2.1, "bonded": "Co to 1 Co and 1 Si; C to 1 Co and 1 Si; H to 1 Co and 1 Si; C to 1 Co"}}, "at_the_top": {"bonds_to_the_slab_Å": {"Co1–Si(s)": [2.29], "Co1–Co(s)": [2.62], "C10–Co(s)": [2.06], "C10–Si(s)": [2.29], "H11–Co(s)": [1.56], "C12–Co(s)": [1.86]}, "own_bonds_Å": {"Co1–C2": 2.09, "Co1–C4": 2.11, "C2–C4": 1.41, "Co1–C6": 2.07, "C4–C6": 1.43, "Co1–C8": 2.12, "C6–C8": 1.43, "Co1–C10": 2.15, "C2–C10": 1.47, "C8–C10": 1.45, "C10–H11": 1.38, "Co1–C12": 1.99, "C12–O13": 1.19, "Co1–C14": 1.74, "C14–O15": 1.15}, "bader_charge_e": -0.53, "bader_charges_e": {"Co1": 0.48, "C2": -0.12, "C4": -0.07, "C6": -0.09, "C8": -0.1, "C10": -0.33, "C12": 0.67, "O13": -1.11, "C14": 0.93, "O15": -1.12}, "work_function_eV": {"clean": 5.15, "with_it": 4.45}, "d_band_centre_of_the_bonded_atoms_when_clean_eV": -1.25, "largest_move_of_a_slab_atom_Å": 0.55, "wavenumbers_cm-1": "432i 57 71 85 92 113 139 181 205 238 254 336 349 369 390 408 444 490 509 540 547 580 622 801 814 822 834 886 911 983 1028 1051 1095 1166 1270 1327 1385 1394 1718 1762 1993 3100 3112 3137 3153", "structure_Å": "Co1 0.00 0.00 2.08; C2 -1.63 -1.28 2.35; H3 -2.63 -1.07 1.97; C4 -1.14 -0.89 3.62; H5 -1.69 -0.34 4.38; C6 0.23 -1.30 3.68; H7 0.91 -1.12 4.51; C8 0.55 -2.00 2.48; H9 1.52 -2.45 2.24; C10 -0.60 -2.01 1.61; H11 -0.86 -3.28 1.12; C12 -1.14 1.58 1.64; O13 -1.65 2.29 2.43; C14 1.33 1.03 2.54; O15 2.20 1.64 2.98; Co(s) -0.81 1.14 -0.14; Si(s) 0.41 -0.78 -0.04; Co(s) -0.80 -2.70 -0.33"}}, "notes": ["Whatever has over nine atoms other than H is in a wider cell than the rest. Each energy is taken against its own cell's clean slab."], "run_times": ["a search for a fragment's poses with the learned potential PET-MAD (159 atoms): 2,742 s on 16 vCPUs (AMD EPYC).", "a search for a step's saddles with the learned potential PET-MAD (159 atoms): 2,851 s on 16 vCPUs (AMD EPYC).", "rev-vdW-DF2 search for a saddle and its ends in our DFT code, with the learned potential PET-MAD choosing the steps (159 atoms): 1,814 s on 16 vCPUs (AMD EPYC).", "rev-vdW-DF2 relaxation of a slab in our DFT code (144 atoms): 66 s on 16 vCPUs (AMD EPYC).", "rev-vdW-DF2 single point on a slab in our DFT code, with a search for lower electronic states, 3 runs (144 to 159 atoms): 46 to 1,010 s each on 16 vCPUs (AMD EPYC).", "r²SCAN+rVV10 single point on a slab in our DFT code, with a search for lower electronic states, 2 runs (144 to 159 atoms): 345 to 413 s each on 16 vCPUs (AMD EPYC).", "optB88-vdW single point on a slab in our DFT code, with a search for lower electronic states, 2 runs (144 to 159 atoms): 118 to 163 s each on 16 vCPUs (AMD EPYC).", "RPBE single point on a slab in our DFT code, with a search for lower electronic states, 2 runs (144 to 159 atoms): 94 to 107 s each on 16 vCPUs (AMD EPYC).", "searches for saddles and their ends with a learned potential, and not DFT (159 atoms): 24 s on one shared H100.", "rev-vdW-DF2 force constants of an adsorbate by finite differences in our DFT code, 3 runs (159 atoms): 1,113 to 1,364 s each on 16 vCPUs (AMD EPYC)."]}